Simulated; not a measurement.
{"formula": "MgSnN2", "space_group": "I-42d", "property": "Seebeck coefficient against doping and temperature", "of": {"carriers": "electrons"}, "method": {"name": "Boltzmann equation at a constant relaxation time, on HSE06's bands with spin–orbit coupling, as our own script fitted them to its levels and r²SCAN's", "program": "The DFT code and BoltzTraP2 26.3.1", "known_error": "In our only tests with gaps over 1 eV in r²SCAN, on three oxides and TiCoSb, whose gaps reach 2.2 eV, it fell short of all 14 measured coefficients, typically by a third."}, "notes": ["BoltzTraP2 interpolated the bands from 224 k-points that symmetry leaves distinct, and misses further points near the edges by about 1 meV.", "Each mass is that of one parabolic band with as many electrons and the same conductivity or Seebeck coefficient.", "The values without an axis are for grains of all orientations side by side.", "While one sign of carrier conducts, the coefficient depends on how the relaxation time changes with energy, and not on its length. The second set of values has scattering in proportion to the density of states, which in doped crystals missed measurements by more, nearly always falling short, and sometimes had the wrong sign.", "The highest power factor is sought among the dopings of 10¹⁷ to 10²¹ per cm³ that give the coefficient the carriers' own sign, and leave the Fermi level within 0.5 eV of the gap.", "Doping only moves the Fermi level in the static crystal's bands, which is crude at 10²¹ per cm³. Phonon drag and polarons are left out, and whether the crystal can be so doped or so heated isn't calculated.", "The remaining notes are on the crystal's structure and ground state.", "The gap in r²SCAN is typically 20 to 30% too narrow, by our tests."], "caution": "Some of these results are doubtful; see the notes after them.", "structure": {"cell": {"a": 4.83, "c": 9.564}, "sites": [["Mg", "4a", 0, 0, 0], ["Sn", "4b", 0, 0, 0.5], ["N", "8d", 0.254, 0.25, 0.125]], "relaxed_in": "r²SCAN", "starting_structure": "a calculated one from the Open Quantum Materials Database"}, "values": {"net_doping_per_cm3": [1e+18, 1e+19, 1e+20, 1e+21], "seebeck_coefficient_microvolt_per_K": {"300 K": [-282, -112, -30, null], "600 K": [-372, -186, -59, null], "900 K": [-427, -236, -86, null]}, "seebeck_coefficient_with_scattering_by_density_of_states_microvolt_per_K": {"300 K": [-232, -76, -12, null], "600 K": [-319, -138, -27, null], "900 K": [-371, -182, -43, null]}, "seebeck_coefficient_by_axis_microvolt_per_K": {"a": {"300 K": [-282, -112, -30, null], "600 K": [-372, -185, -59, null], "900 K": [-427, -235, -86, null]}, "c": {"300 K": [-282, -113, -30, null], "600 K": [-372, -186, -59, null], "900 K": [-427, -236, -86, null]}}, "conductivity_over_relaxation_time_1e18_per_ohm_m_s": {"300 K": [0.14, 1.4, 11, null], "600 K": [0.14, 1.3, 11, null], "900 K": [0.13, 1.2, 11, null]}, "conductivity_over_relaxation_time_by_axis_1e18_per_ohm_m_s": {"a": {"300 K": [0.14, 1.4, 11, null], "600 K": [0.13, 1.3, 11, null], "900 K": [0.13, 1.2, 11, null]}, "c": {"300 K": [0.14, 1.4, 11, null], "600 K": [0.14, 1.3, 11, null], "900 K": [0.13, 1.3, 11, null]}}, "fermi_level_above_the_conduction_band_bottom_eV": {"300 K": [-0.02, 0.08, 0.36, null], "600 K": [-0.09, 0.05, 0.35, null], "900 K": [-0.19, 0.01, 0.33, null]}, "conductivity_mass_in_electron_masses": {"300 K": [0.2, 0.21, 0.25, null], "600 K": [0.21, 0.21, 0.26, null], "900 K": [0.22, 0.23, 0.26, null]}, "seebeck_mass_in_electron_masses": {"300 K": [0.19, 0.19, 0.21, null], "600 K": [0.19, 0.2, 0.21, null], "900 K": [0.2, 0.2, 0.22, null]}, "highest_power_factor_over_relaxation_time_1e10_W_per_m_K2_s": {"300 K": 1.8, "600 K": 4.8, "900 K": 8.7}, "doping_at_that_power_factor_per_cm3": {"300 K": 7e+18, "600 K": 2e+19, "900 K": 4e+19}, "seebeck_coefficient_at_that_power_factor_microvolt_per_K": {"300 K": -131, "600 K": -135, "900 K": -136}, "gap_of_these_bands_eV": 2.17}, "ground_state": {"method": "r²SCAN", "program": "dft", "energy_above_hull_meV_per_atom": 21, "magnetic_order": "none"}, "notes_on_the_results": {"notes": ["The bands are r²SCAN's, corrected by a fit to HSE06's own levels at 44 k-points. Near the edges the fit misses a point that is left out of it by about 3 meV, on average.", "The bands have a gap of 2.17 eV, against a gap of 1.50 eV in r²SCAN with spin–orbit coupling.", "Within 0.3 eV of their bottom, the conduction bands have minima at Γ (one valley).", "A null Seebeck coefficient at one doping is where the Fermi level would lie over 0.5 eV beyond the gap, which wasn't calculated.", "The remaining notes are on the crystal's structure and ground state.", "The crystal lies 21 meV per atom above another structure of this formula, one from the Materials Project in space group Pna2_1."]}, "run_times": {"this_property": ["r²SCAN+SOC single point with band energies, 3 runs (8 atoms, 75 k-points): from 11 s (bands at 48 k-points) to 22 s (bands at 139 k-points) on 16 vCPUs (AMD EPYC), summing to 46 s.", "r²SCAN+SOC single point with band energies (8 atoms, 75 k-points, bands at 12 k-points): 11 s on 4 vCPUs (AMD EPYC).", "Gaussian-process model of a hybrid's correction to the bands, 3 runs: 1 to 2 s each on 4 vCPUs (AMD EPYC), summing to 5 s.", "HSE06+SOC single point with band energies, 2 runs (8 atoms, 75 k-points, light settings): 63 s (bands at 14 k-points) and 70 s (bands at 18 k-points) on 16 vCPUs (AMD EPYC).", "BoltzTraP2, band interpolation and Boltzmann transport (8 atoms, 14 bands, 224 irreducible k-points): 11 s on 4 vCPUs (AMD EPYC).", "BoltzTraP2, band interpolation and search for valleys (8 atoms, 14 bands, 224 irreducible k-points): 5 s on 4 vCPUs (AMD EPYC).", "Together these used 50 vCPU-minutes."]}}